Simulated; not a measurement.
{"step": "Al(CH3)2I* → Al(CH3)I* + CH3*", "face": "η₂-CuAl(001)", "about": "Part of a network of reactions for the thermal atomic layer deposition of CuAl on itself. The slab was cut from the crystal at rev-vdW-DF2's lattice (a = 12.064, b = 4.085, c = 6.914 Å), and is 11.3 Å thick, with its lowest 70% of atoms held and Al and Cu outermost. That cell is monoclinic, with β = 124.9°. In rev-vdW-DF2 it had the lowest surface energy of 43 endings of 6 low-index faces that aren't polar, each in its smallest cell, at chemical potentials midway between those of the film's equilibria with its two neighbouring solids. In rev-vdW-DF2's tests of this slab with Cl, CO and an adatom, a finer k-mesh than the energies' moved an energy of adsorption by up to 0.02 eV (1.6%), a wider cell (where the site was the same) by 0.01 eV (1.1%), and more held layers by 0.05 eV (3.6%), where the percentages are of those energies' mean size. The film is taken to be this form of the crystal, though it may grow in another, or be amorphous.", "method": "Plane-wave PAW DFT in our DFT code. rev-vdW-DF2 made the structures and vibrations, from starts that learned potentials proposed, and r²SCAN+rVV10, optB88-vdW and RPBE are single points on those structures. optB88-vdW is close kin to rev-vdW-DF2, so their agreement shows little, and RPBE has no dispersion, so it binds large fragments too weakly. A star marks what is adsorbed. Each fragment is alone in its cell on a clean face, where a film that grows is crowded and rough. Energies are electronic, with no zero-point energy unless they say so. The slab is Al60Cu55, with its lowest 80 atoms held, in a cell of 1.23 nm² by 30 Å, with a dipole correction. Its k-mesh is 2×2 shifted for structures and 3×3 shifted for energies, which are extrapolated from a Gaussian smearing of 0.2 eV. Each energy had a search for lower electronic states. rev-vdW-DF2's also tested for a magnet, and the other methods have spin only where it found one. Wavenumbers are with the slab held still, so by the reduced mass the stretch of a bond to one of its atoms is too low, by up to about half where that atom is much the lighter. Reactants and products are each at their lowest found, and apart, from runs that aren't among those timed here. Free molecules and solids were relaxed in rev-vdW-DF2 too, in cells and meshes of their own, and each method has one cutoff for them and the slab. Atoms count as bonded within 1.22 times the sum of their covalent radii plus 0.1 Å, and hollows of different stacking aren't told apart.", "search": "The learned potential PET-MAD began 18 scans and 40 guesses with the bonds half made, and refined the lowest, which it also tried at 24 other places. Another learned potential climbed from 32 copies of the lowest tops. DFT tried 5 of the lowest paths, and a lower one may exist. Moves between sites and conformers are taken to be faster than the step. One calculator jumped between all these structures, which is the likely cause of any warning on its trajectory's energy.", "known_errors": ["Against 15 barriers of small molecules on Ru, Rh, Ir and NiAl, derived from measurements (three are those of functionals that match molecular beams, one of them RPBE), the mean absolute error was 0.41 eV (46% of the mean size) in rev-vdW-DF2, 0.50 (55%) in r²SCAN+rVV10, 0.35 (39%) in optB88-vdW and 0.16 (18%) in RPBE. On average rev-vdW-DF2 put the 7 from the gas 0.56 eV (77%) too low, the 5 splittings on the surface 0.29 eV (31%) too low and the 3 recombinations 0.28 eV (22%) too high. In rev-vdW-DF2, 29 differences between them of over 0.2 eV (0.87 on average) were 58% off, and 86% had the right sign. So rev-vdW-DF2 missed our pass mark (0.2 eV and 25%, with differences under 50% off and 85% right in sign). RPBE met it. Trends between faces are barely tested. No measured case had a halogen, a precursor or a large ligand, or was on Mo or a silicide.", "In all 26 whole reactions that were checked against tabulated enthalpies (of metal halides, carbonyls and RuO₄), all four methods put the way from the gaseous precursor to the film too far uphill, by a mean 1.6 to 1.9 eV a molecule (47% to 57% of the mean size). Their spread doesn't show this error, and how it's shared among the steps is unknown.", "A random 162 steps were searched again on PET-MAD alone, about three times as hard and from another seed. In rev-vdW-DF2 its top was over 0.1 eV lower (about 14% of a typical barrier) in 24, and that much higher in 11. Only 10 of the lower ones were converged saddles that lead to the products, and those were at most 0.5 eV lower.", "As a test of the program alone, VASP made r²SCAN+rVV10 single points on the same structures for 1099 steps of smaller fragments without spin. Its barriers differed from our DFT code's by a mean 0.004 eV (0.6% of their mean size), and by at most 0.03."], "outcome": "The top is a saddle that was converged on DFT's forces, with a negative curvature along its mode. DFT relaxations from its two sides gave the structures before and after it. Those could stop at 0.05 eV/Å, so either may be a shelf and no true minimum.", "top_above_the_reactants_eV": {"rev-vdW-DF2": 0.2, "r²SCAN+rVV10": 0.28, "optB88-vdW": 0.17, "RPBE": 0.15, "range": "0.13 eV, 65% of their mean size (0.11 eV without RPBE)"}, "top_above_the_free_molecule_eV": {"rev-vdW-DF2": -1.54, "r²SCAN+rVV10": -1.62, "optB88-vdW": -1.62, "RPBE": -0.62, "range": "1.00 eV, 74% of their mean size (0.08 eV without RPBE)", "signs": "agree"}, "reaction_energy_eV": {"rev-vdW-DF2": -0.08, "r²SCAN+rVV10": 0.09, "optB88-vdW": -0.13, "RPBE": -0.2, "range": "0.29 eV, 232% of their mean size (0.22 eV without RPBE)", "signs": "differ"}, "rates": {"about": "By transition-state theory, at kT/h over the highest in free energy of the top and the two sides, with no tunnelling, diffusion or count of equivalent paths. Where two fragments meet, a constant is per site, and is to be multiplied by both coverages. The adsorbate's atoms vibrate harmonically on a rigid slab, with imaginary modes and those under 50 cm⁻¹ raised to that, which understates the entropy of what is loosely bound.", "°C": [200, 300, 400], "forward": {"rev-vdW-DF2_zero_point_change_to_the_top_eV": -0.02, "rev-vdW-DF2_prefactor_over_the_top_at_300_°C_per_s": "8.3e+12", "log10_rate_constant_per_s": {"rev-vdW-DF2": [10.9, 11.3, 11.5], "r²SCAN+rVV10": [10.1, 10.6, 11.0], "optB88-vdW": [11.2, 11.5, 11.8], "RPBE": [11.5, 11.8, 12.0], "range": [1.4, 1.2, 1.0], "range_without_RPBE": [1.1, 0.9, 0.8]}}, "backward": {"rev-vdW-DF2_zero_point_change_to_the_top_eV": 0.0, "rev-vdW-DF2_prefactor_over_the_top_at_300_°C_per_s": "6.8e+11", "log10_rate_constant_per_s": {"rev-vdW-DF2": [8.9, 9.4, 9.7], "r²SCAN+rVV10": [9.9, 10.2, 10.5], "optB88-vdW": [8.6, 9.2, 9.5], "RPBE": [8.2, 8.8, 9.2], "range": [1.7, 1.4, 1.3], "range_without_RPBE": [1.3, 1.0, 1.0]}}, "from_the_gas": {"about": "Of an ideal gas that is trapped at every collision, and then either leaves or takes this step, on 15 sites a nm².", "collisions_per_site_and_s_at_10_Pa": [6000.0, 5400.0, 5000.0], "log10_chance_per_collision": {"rev-vdW-DF2": [0.0, 0.0, 0.0], "r²SCAN+rVV10": [0.0, 0.0, 0.0], "optB88-vdW": [0.0, 0.0, 0.0], "RPBE": [-0.1, -0.4, -0.9], "range": [0.1, 0.4, 0.9], "range_without_RPBE": [0.0, 0.0, 0.0]}}}, "in_rev-vdW-DF2": {"apart": {"Al(CH3)2I*": "Al to 1 Al and 1 Cu; C to 1 Al; I to 1 Al", "Al(CH3)I*": "Al to 2 Al and 1 Cu; I to 1 Al", "CH3*": "C to 1 Al"}, "along_the_path": {"before": {"eV_against_the_top_on_the_structures_mesh": -0.1, "parting_Al1–C2_Å": 2.16, "bonded": "Al to 2 Al and 1 Cu; C to 1 Al; I to 1 Al"}, "top": {"eV_against_the_top_on_the_structures_mesh": 0.0, "parting_Al1–C2_Å": 2.87, "bonded": "Al to 2 Al and 1 Cu; C to 1 Al; I to 1 Al"}, "after": {"eV_against_the_top_on_the_structures_mesh": -0.03, "parting_Al1–C2_Å": 3.71, "bonded": "Al to 1 Al and 1 Cu; C to 1 Al; I to 1 Al"}}, "at_the_top": {"bonds_to_the_slab_Å": {"Al1–Cu(s)": [2.31], "Al1–Al(s)": [3.05, 3.1], "C2–Al(s)": [2.03], "I10–Al(s)": [2.83]}, "own_bonds_Å": {"Al1–C6": 1.96, "Al1–I10": 2.73}, "bader_charge_e": -0.4, "bader_charges_e": {"Al1": 1.81, "C2": -0.73, "C6": -0.72, "I10": -0.75}, "work_function_eV": {"clean": 4.09, "with_it": 4.15}, "d_band_centre_of_the_bonded_atoms_when_clean_eV": -3.45, "largest_move_of_a_slab_atom_Å": 0.55, "wavenumbers_cm-1": "41i 32 40 77 79 104 109 120 157 177 188 255 436 554 617 625 635 653 1166 1168 1381 1391 1394 1401 2889 2932 2944 2980 3009 3020", "structure_Å": "Al1 0.00 0.00 2.22; C2 0.54 -2.81 2.28; H3 0.93 -3.85 2.33; H4 1.15 -2.25 3.01; H5 -0.50 -2.85 2.65; C6 -1.05 -0.10 3.87; H7 -0.58 -0.75 4.61; H8 -1.14 0.91 4.31; H9 -2.07 -0.47 3.66; I10 2.46 0.99 2.84; Al(s) 0.77 -2.27 0.34; Cu(s) -0.19 0.05 -0.09; Al(s) 2.27 0.23 0.12"}}, "notes": ["No barrier was sought between the gas and its adsorbed state."], "run_times": ["a search for a fragment's poses with the learned potential PET-MAD (125 atoms): 1,012 s on 16 vCPUs (Intel Xeon).", "a search for a step's saddles with the learned potential PET-MAD (125 atoms): 1,097 s on 16 vCPUs (AMD EPYC).", "rev-vdW-DF2 search for a saddle and its ends in our DFT code, with the learned potential PET-MAD choosing the steps, 2 runs (125 atoms): 916 to 4,655 s each on 16 vCPUs (Intel Xeon).", "rev-vdW-DF2 relaxation of a slab in our DFT code (115 atoms): 109 s on 16 vCPUs (Intel Xeon).", "rev-vdW-DF2 single point on a slab in our DFT code, with a search for lower electronic states, 3 runs (115 to 125 atoms): 36 to 765 s each on 16 vCPUs (AMD EPYC, Intel Xeon).", "r²SCAN+rVV10 single point on a slab in our DFT code, with a search for lower electronic states, 2 runs (115 to 125 atoms): 228 to 236 s each on 16 vCPUs (AMD EPYC).", "optB88-vdW single point on a slab in our DFT code, with a search for lower electronic states, 2 runs (115 to 125 atoms): 87 to 135 s each on 16 vCPUs (AMD EPYC, Intel Xeon).", "RPBE single point on a slab in our DFT code, with a search for lower electronic states, 2 runs (115 to 125 atoms): 67 to 85 s each on 16 vCPUs (AMD EPYC).", "searches for saddles and their ends with a learned potential, and not DFT (125 atoms): 45 s on one shared H100.", "rev-vdW-DF2 force constants of an adsorbate by finite differences in our DFT code, 2 runs (125 atoms): 704 to 947 s each on 16 vCPUs (AMD EPYC, Intel Xeon)."]}